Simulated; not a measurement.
{"formula": "Sr2YAlCr2O7", "space_group": "Ima2", "property": "band gap and magnetic moments under pressure", "method": {"name": "r²SCAN+U (U = 1 eV on Cr), from cells of slightly less and more volume with the shape and atoms relaxed, at 0 K", "program": "dft", "known_error": "In our tests of r²SCAN on nine mostly stiff crystals without moments, the gap's dE/d ln V was on average 1.0 eV from the measured one and its dE/dP 7 meV per GPa, though a soft crystal's error per GPa can be many times that, and those tests say nothing of a magnet's slopes."}, "notes": ["The remaining notes are on the crystal's structure and ground state.", "In our tests on oxides, the gap in r²SCAN with a U missed measured ones by 0.5 eV on average, and was about as often too wide as too narrow.", "r²SCAN+U can choose the wrong magnetic order, or give one to a crystal that really has none."], "caution": "The crystal's structure or ground state is in some doubt; see the notes after the results.", "values": {"gap_slope_with_pressure_meV_per_GPa": -15.8, "gap_slope_with_log_volume_eV": 1.72, "least_direct_gap_slope_with_log_volume_eV": 1.63, "log_moment_slope_with_log_volume": 0.43, "hydrostatic_bulk_modulus_GPa": 109}, "structure": {"cell": {"a": 22.187, "b": 5.613, "c": 5.465}, "sites": [["Sr", "8c", 0.1547, 0.0207, 0], ["Y", "4a", 0, 0, 0.0032], ["Al", "4b", 0.25, 0.5742, 0.9751], ["Cr", "8c", 0.0702, 0.5007, 0.0073], ["O", "4b", 0.25, 0.6625, 0.66], ["O", "8c", 0.0654, 0.2253, 0.2321], ["O", "8c", 0.0694, 0.7236, 0.2848], ["O", "8c", 0.1795, 0.0558, 0.5257]], "relaxed_in": "r²SCAN+U (U = 1 eV on Cr)", "starting_structure": "a calculated one from the Materials Project"}, "ground_state": {"method": "r²SCAN+U", "program": "dft", "energy_above_hull_meV_per_atom": 50, "band_gap_eV": 2.36, "magnetic_order": "antiferromagnetic"}, "notes_on_the_results": {"notes": ["With 2% less and more volume (steps of 0.02 in ln V), and the shape and atoms relaxed, in the same magnetic order, the pressure changes by +2.25 and −2.10 GPa, which is a bulk modulus of 109 GPa. Each 1% of volume changes a by 0.53%, b by 0.25% and c by 0.22%.", "The r²SCAN+U gap changes by −34 meV when squeezed and by +35 meV when stretched, so dE/d ln V is 1.72 eV and dE/dP is −15.8 meV per GPa.", "The least direct gap changes by −32 meV when squeezed and by +34 meV when stretched, so its dE/d ln V is 1.63 eV and its dE/dP is −15.0 meV per GPa.", "The integral of the spin density's size, which is 0.56 μB per atom, changes by −0.90% when squeezed and by +0.83% when stretched, so d ln m/d ln V is 0.43.", "The remaining notes are on the crystal's structure and ground state.", "The lowest calculated mixture of competing phases rests on the fitted energy of Cr, with which that metal's compounds are usually off by 0.1 eV for each of its atoms, and seldom by over 0.3. Alloys and other metal-rich compounds of Cr are left out in r²SCAN+U, and one of them might lower the mixture."]}, "run_times": {"this_property": ["r²SCAN+U relaxation in a fixed cell, 6 runs (26 atoms, 147 k-points, spin-polarised): from 84 s (3 steps) to 4.0 min (6 steps) on 16 vCPUs, summing to 14 min.", "r²SCAN+U single point with band energies, 3 runs (26 atoms, 147 k-points, bands at 43 k-points, spin-polarised): 56 to 74 s each on 16 vCPUs (AMD EPYC), summing to 3.2 min.", "Together these used 4.7 vCPU-hours."]}}